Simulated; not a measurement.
{"formula": "AgAl2O2(AsO4)", "space_group": "C2/c", "property": "effective masses", "method": {"name": "r²SCAN without spin–orbit coupling or phonons, as the bare bands' conductivity masses, averaged over each edge's carriers at 300 K", "program": "The DFT code and BoltzTraP2 26.3.1", "known_error": "We have no test on bands as narrow as its holes', whose masses depend strongly on the functional, and whose real carriers often hop as small polarons, while in our tests the electrons' masses of 12 semiconductors were 8% off HSE06's."}, "notes": ["A carrier's mass is the harmonic mean over directions.", "The distance to the next band is the least at one k-point, among the states within 0.1 eV of the edge.", "Coordinates of k are in the reciprocal axes of the conventional cell.", "The remaining notes are on the crystal's structure and ground state.", "r²SCAN puts Cu's and Ag's filled d levels too high, so such a compound's gap is typically 0.8 to 1.5 eV too narrow, and can close."], "values": {"electron_mass_mₑ": 0.44, "electron_masses_by_direction_mₑ": {"at 14° from the normal to the ab plane": 0.4, "along b": 0.46, "at 14° from a": 0.48}, "electron_density_of_states_mass_mₑ": 0.44, "effective_density_of_conduction_states_at_300_K_per_cm3": 7.3e+18, "conduction_bottom_at": "Γ", "distance_to_the_next_conduction_band_eV": 2.27, "hole_mass_mₑ": 15, "hole_masses_by_direction_mₑ": {"at 10° from [101]": 12, "along b": 17, "at 14° from [10−1]": 20}, "hole_density_of_states_mass_mₑ": 18, "effective_density_of_valence_states_at_300_K_per_cm3": 2e+21, "valence_top_at": "near k = (0, 0.62, 0)", "distance_to_the_next_valence_band_eV": 0.0}, "structure": {"cell": {"a": 8.638, "b": 11.005, "c": 5.808, "beta": 114.14}, "sites": [["Ag", "4e", 0, 0.1026, 0.25], ["Al", "8f", 0.1266, 0.426, 0.1594], ["As", "4e", 0, 0.8036, 0.25], ["O", "8f", 0.0926, 0.2744, 0.0193], ["O", "8f", 0.1196, 0.4504, 0.4594], ["O", "8f", 0.1376, 0.1006, 0.7024]], "relaxed_in": "r²SCAN", "starting_structure": "a calculated one from the Alexandria database"}, "ground_state": {"method": "r²SCAN", "program": "dft", "energy_above_hull_meV_per_atom": 70, "magnetic_order": "none"}, "run_times": {"this_property": ["r²SCAN single point with band energies, 5 runs (20 atoms, 36 k-points): from 8 s (bands at 137 k-points) to 18 s (bands at 320 k-points) on 16 vCPUs (AMD EPYC), summing to 60 s.", "r²SCAN single point with band energies, 2 runs (20 atoms, 36 k-points): 8 s (bands at 5 k-points) and 10 s (bands at 1 k-point) on 4 vCPUs (AMD EPYC).", "BoltzTraP2, band interpolation and Boltzmann transport (20 atoms, 5 bands, 473 irreducible k-points): 33 s on 4 vCPUs (AMD EPYC).", "Together these used 19 vCPU-minutes."]}}